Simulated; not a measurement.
{"formula": "NaAcMo2O8", "space_group": "I-4", "property": "spin–orbit splittings at the band edges", "method": {"name": "r²SCAN with spin–orbit coupling", "program": "dft", "known_error": "In our tests on 11 semiconductors with no atom heavier than tellurium, r²SCAN's split-off energies were typically 5% under the measured ones (in Carrier and Wei, arXiv:cond-mat/0403409), while its gaps are usually too narrow, and its spin splittings have had only one test against measurement (Sakano et al., arXiv:1205.3005)."}, "notes": ["The bands, and so the gap, were made self-consistent with spin–orbit coupling, with no atom moved.", "The remaining notes are on the crystal's structure and ground state.", "In a wide-gap oxide of Ti, V, Nb, Ta, Mo or W, the gap in r²SCAN is typically 0 to 15% below the measured edge of absorption, by our tests."], "structure": {"cell": {"a": 5.433, "c": 11.851}, "sites": [["Na", "2a", 0, 0, 0], ["Ac", "2c", 0, 0.5, 0.25], ["Mo", "2b", 0, 0, 0.5], ["Mo", "2d", 0, 0.5, 0.75], ["O", "8g", 0.1398, 0.2308, 0.416], ["O", "8g", 0.1369, 0.738, 0.8312]], "relaxed_in": "r²SCAN", "starting_structure": "a calculated one from the Alexandria database"}, "values": {"r²SCAN_gap_without_the_coupling_eV": 4.11, "r²SCAN_gap_with_the_coupling_eV": 4.09, "valence_top_at": "Γ", "conduction_bottom_at": "Γ", "valence_spin_splitting_meV": 0, "valence_spin_splitting_coefficient_α_eV_Å": "under 0.05", "conduction_spin_splitting_meV": 1, "conduction_spin_splitting_coefficient_α_eV_Å": "under 0.05"}, "ground_state": {"method": "r²SCAN", "program": "dft", "energy_above_hull_meV_per_atom": 0, "magnetic_order": "none"}, "notes_on_the_results": {"notes": ["Without the coupling, the valence edge at Γ has three levels within 297 meV. With it, the second pair of levels there lies 35 meV lower than the first, and the third 317 meV lower. The closest fit to one threefold level has a split-off energy of 50 meV. That doesn't count as a value, since unrelated levels can fit so small an energy by chance.", "Without the coupling, the conduction edge isn't a threefold level that lies clear of the other bands, so it gets no split-off energy.", "Spins at the valence edge: the band's two branches lie within 1 meV of each other. Near Γ they have no splitting that is linear in k, or one with a coefficient under 0.05 eV Å.", "Spins at the conduction edge: the band's two branches lie within 1 meV of each other. Near Γ they have no splitting that is linear in k, or one with a coefficient under 0.05 eV Å. The fit gives about 0.029, which is too small to be resolved here."]}, "run_times": {"this_property": ["r²SCAN+SOC single point with band energies (12 atoms, 75 k-points, with a search for the band edges over many further k-points): 90 s on 16 vCPUs (AMD EPYC)."]}}